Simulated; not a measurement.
{"material": "amorphous Hf oxynitride with 49% N", "nominal_atomic_percent": {"Hf": 38.37, "N": 30.2, "O": 31.43}, "how_its_cells_were_made": "The learned potential PET-MAD-S 1.6 cooled 6 melts of about 99 atoms (starting temperature 4400 to 4500 K) at 98 to 99 K/ps, with its pressure corrected to DFT's, to 45% of their starting temperature, and then to 300 K in a few ps. VASP, in r²SCAN+rVV10 without spin, then relaxed each glass's atoms and volume at 0 K. Springs kept the hot anions from pairing. So fast a quench leaves more disorder than a real glass has, and the composition may really crystallise or unmix.", "cell": "Number 1 of 6. One cell's values scatter about the glass's.", "atoms_in_the_cell": {"Hf": 38, "N": 30, "O": 31}, "structure": {"method": "A learned potential's quench, last relaxed in r²SCAN+rVV10 by our DFT code.", "cubic_cell_side_angstrom": 10.735, "positions_angstrom": {"Hf": [[3.27, 1.01, 6.98], [5.81, 10.48, 10.03], [10.26, 0.81, 5.62], [4.78, 7.56, 1.12], [6.4, 0.28, 7.09], [0.63, 1.15, 9.69], [8.37, 1.84, 10.27], [10.33, 5.9, 4.52], [3.18, 4.09, 1.74], [8.02, 0.9, 2.46], [5.49, 5.41, 3.62], [2.43, 1.17, 3.86], [5.52, 1.89, 4.29], [2.62, 9.9, 1.06], [8.13, 9.15, 4.51], [1.07, 6.16, 7.34], [5.47, 3.66, 6.92], [7.39, 6.57, 6.06], [6.54, 7.47, 9.17], [9.54, 6.9, 9.53], [3.69, 2.24, 9.84], [1.46, 9.15, 6.03], [5.11, 9.49, 3.99], [7.83, 8.08, 1.43], [1.83, 8.59, 9.2], [0.26, 2.37, 1.99], [0.73, 4.27, 9.87], [3.36, 5.93, 9.4], [2.55, 4.23, 4.84], [0.89, 6.5, 1.31], [6.2, 4.45, 10.09], [8.35, 3.35, 4.69], [2.68, 7.25, 3.66], [10.73, 9.73, 2.77], [8.52, 4.95, 1.36], [9.16, 9.57, 8.11], [9.06, 3.81, 7.77], [4.51, 8.19, 6.82]], "N": [[3.26, 8.74, 5.08], [10.0, 2.71, 9.19], [9.77, 1.2, 0.81], [6.2, 8.22, 5.4], [1.31, 8.29, 2.26], [3.86, 2.75, 5.76], [1.59, 0.68, 5.67], [1.15, 10.07, 10.39], [1.75, 2.52, 0.21], [8.7, 9.6, 2.45], [7.82, 5.99, 10.24], [6.32, 8.69, 0.14], [10.18, 5.32, 8.38], [9.65, 1.7, 3.71], [5.02, 1.38, 8.35], [0.84, 6.86, 9.9], [1.98, 3.02, 3.22], [10.39, 9.65, 4.78], [2.86, 7.17, 7.76], [6.47, 4.74, 5.37], [2.34, 5.22, 0.32], [3.98, 6.13, 2.39], [1.32, 5.67, 3.23], [5.73, 9.27, 8.2], [7.58, 3.42, 0.48], [3.27, 8.23, 10.61], [5.2, 6.25, 10.26], [1.38, 0.45, 2.36], [6.77, 0.11, 3.95], [8.72, 7.21, 4.56]], "O": [[4.64, 3.66, 3.3], [6.94, 5.92, 2.22], [6.31, 8.32, 2.75], [7.11, 3.8, 8.3], [8.28, 10.25, 6.36], [0.15, 8.32, 7.71], [6.64, 2.16, 6.04], [7.68, 0.39, 8.83], [2.73, 9.79, 7.59], [0.92, 4.68, 5.85], [10.51, 4.35, 1.01], [0.97, 7.21, 5.45], [2.03, 4.65, 8.38], [9.27, 2.46, 6.29], [9.58, 6.87, 1.2], [4.81, 0.09, 5.85], [8.86, 8.81, 9.95], [4.5, 4.1, 8.74], [5.69, 6.53, 7.48], [3.75, 5.82, 4.98], [3.84, 8.89, 2.47], [2.21, 1.74, 8.48], [10.5, 0.26, 7.82], [9.27, 4.53, 3.33], [4.05, 0.45, 0.1], [4.64, 3.41, 0.49], [8.25, 7.51, 7.79], [6.95, 0.73, 0.67], [7.07, 2.66, 3.26], [4.24, 0.67, 3.29], [9.01, 4.99, 5.95]]}}, "density": {"method": "The volume that VASP's r²SCAN+rVV10 gave after the learned potential's quench.", "known_error": "It was 4% from the measured density (root mean square) in 45 oxide glasses and dense films.", "g_per_cm3": 10.3}, "thermal_conductivity": {"method": "Calculated by the harmonic theory of Allen and Feldman, in r²SCAN+rVV10 without spin, by our plane-wave PAW DFT code. That relaxed the cell's atoms again at its volume, to 0.003 eV/Å, and found its force constants by perturbation theory, at 500 eV and Γ. They were interpolated to 4×4×4 wavevectors, with the long-ranged forces of the Born charges. A mode's diffusivity sums its couplings to the others by the heat flux, and we gave that sum's delta function a Gaussian's standard deviation of 1.1 meV, which is four spacings of the lower half of the modes. The modes have Bose–Einstein statistics, and the structure is frozen at every temperature. Anharmonicity, the long free paths of sound waves, any electrons' heat and a film's interfaces are left out.", "known_error": "It usually reads low, and it failed its check on films. For about 55 bulk oxide glasses at room temperature, it gave a median 0.8 of the measured value, and 0.65 to 1.1 for eight in ten. About a quarter of those were measured as diffusivities, which we multiplied by our own heat capacities. For 19 oxide and nitride films the median was 0.8 too, but that range was 0.5 to 1.6, and it predicted the changes between one laboratory's films no better than assuming none. In–Zn and In–Ga–Zn oxides read 0.45 to 0.75, and no oxide of Hf or Zr could be checked. Other temperatures are nearly unchecked, and the cold values can be much lower still, as Si₃N₄'s was at 100 K.", "at_300_k_w_per_m_k": 0.854, "along_x_y_and_z_at_300_k_w_per_m_k": [0.903, 0.79, 0.868], "by_temperature_w_per_m_k": {"100 K": 0.432, "150 K": 0.583, "200 K": 0.701, "250 K": 0.79, "300 K": 0.854, "400 K": 0.935, "500 K": 0.981, "600 K": 1.01}}, "dielectric_response": {"method": "Perturbation theory in r²SCAN+rVV10 by our DFT code, on a shifted 2×2×2 mesh, with the ions' part from the harmonic modes at Γ. One soft mode can dominate that part in a cell.", "known_error": "These weren't themselves checked against measurements. In 356 oxide cells both constants were a median 2% above those of a method in VASP, whose static constant erred by about 25% against measured oxides. That one was 1.6 to 1.8 times too high for five of nine films with much La or Zr, and only 0.4 to 0.6 of the four highest measured constants, those of Nb₂O₅, SrTa₂O₆, LaLuO₃ and a bismuth borate.", "electronic_dielectric_constant": 6.25, "static_dielectric_constant": 34.6, "mean_born_charges_e": {"Hf": 4.97, "N": -3.44, "O": -2.77}}, "run_times": ["r²SCAN+rVV10 relaxation, perturbation theory with a field and Allen–Feldman sums in our DFT code (99 atoms): 1,034 s on 16 vCPUs (AMD EPYC)."]}